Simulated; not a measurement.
{"material": "amorphous P₁₅Ge₅Te₄₇S₃₃", "nominal_atomic_percent": {"Ge": 5.0, "P": 15.0, "S": 33.0, "Te": 47.0}, "how_its_cells_were_made": "A learned potential (a NEP) cooled 6 melts of about 100 atoms (starting temperature 1200 K) at 0.7 K/ps, under 0.3 GPa, and another, PET-MAD, annealed them. VASP, in r²SCAN+rVV10 without spin, then relaxed each glass's atoms and volume at 0 K. The melts were cooled under a load, which was chosen to bring six trial glasses near their measured densities. So fast a quench leaves more disorder than a real glass has, and the composition may really crystallise or unmix.", "caution": "Some of these results are doubtful; see the notes after them.", "cell": "Number 6 of 6. One cell's values scatter about the glass's.", "atoms_in_the_cell": {"Ge": 5, "P": 16, "S": 34, "Te": 48}, "structure": {"method": "A learned potential's quench, last relaxed in r²SCAN+rVV10 by our DFT code.", "cubic_cell_side_angstrom": 14.695, "positions_angstrom": {"Ge": [[11.84, 4.22, 11.09], [12.48, 9.18, 2.39], [10.73, 7.42, 6.69], [10.61, 11.79, 0.87], [9.78, 8.19, 4.05]], "P": [[6.31, 8.36, 3.63], [0.83, 10.33, 3.48], [0.34, 10.41, 0.51], [12.9, 14.44, 0.24], [11.87, 7.44, 9.72], [13.86, 5.39, 13.48], [7.93, 4.06, 1.39], [0.3, 13.8, 10.65], [0.52, 4.67, 0.42], [8.23, 9.97, 10.45], [4.71, 9.27, 6.33], [5.96, 11.09, 5.3], [10.42, 0.56, 1.65], [6.31, 10.92, 8.33], [13.49, 3.55, 1.4], [13.2, 6.06, 8.55]], "S": [[13.34, 9.1, 0.34], [4.85, 9.19, 8.4], [12.95, 14.18, 11.02], [13.91, 3.79, 12.11], [12.57, 9.25, 9.65], [5.2, 12.9, 5.21], [6.51, 11.27, 10.45], [12.33, 14.53, 2.31], [1.1, 6.37, 1.26], [12.29, 4.89, 0.22], [12.37, 12.46, 14.32], [12.31, 4.23, 8.78], [9.67, 10.15, 14.37], [13.16, 4.55, 3.21], [0.38, 6.36, 9.01], [9.28, 6.4, 5.31], [8.13, 9.41, 3.21], [11.15, 7.41, 2.49], [11.25, 1.0, 14.42], [9.99, 7.19, 8.77], [11.61, 6.58, 11.55], [14.47, 11.68, 2.16], [9.22, 13.45, 1.41], [8.13, 9.82, 8.28], [13.98, 8.96, 4.03], [8.94, 3.62, 14.44], [1.8, 9.43, 1.77], [6.28, 7.98, 5.79], [5.13, 10.09, 3.48], [1.98, 3.24, 14.69], [12.84, 6.67, 6.57], [10.74, 9.4, 5.69], [11.23, 11.0, 2.87], [7.53, 6.0, 1.67]], "Te": [[11.08, 0.63, 5.63], [6.24, 7.55, 11.01], [9.34, 2.57, 6.74], [6.73, 1.05, 7.46], [1.64, 1.11, 11.33], [1.15, 2.81, 9.13], [1.12, 9.85, 7.45], [5.37, 13.27, 1.51], [5.63, 4.19, 4.24], [4.23, 0.31, 8.76], [2.51, 8.11, 5.74], [9.68, 2.25, 10.84], [0.4, 0.85, 7.33], [5.79, 8.98, 0.12], [13.93, 2.96, 5.0], [2.83, 0.69, 5.81], [1.12, 9.16, 11.66], [9.25, 13.43, 12.33], [8.35, 13.52, 7.88], [7.07, 1.01, 3.36], [4.03, 4.61, 14.19], [1.01, 13.08, 13.0], [3.65, 6.47, 10.73], [2.87, 11.21, 12.3], [2.29, 7.09, 13.18], [4.86, 14.26, 13.65], [5.72, 2.5, 1.31], [9.23, 13.28, 5.25], [4.31, 3.85, 11.3], [7.58, 0.21, 10.65], [2.72, 12.95, 2.12], [2.64, 4.1, 3.75], [7.46, 10.93, 13.72], [3.24, 12.47, 8.72], [4.56, 3.85, 8.28], [2.22, 12.12, 6.12], [12.14, 14.69, 8.66], [1.11, 4.78, 5.96], [12.75, 12.16, 7.61], [8.62, 3.34, 3.86], [4.13, 6.37, 3.21], [8.09, 4.51, 10.69], [14.05, 13.05, 5.4], [1.63, 0.55, 3.23], [7.19, 4.87, 8.1], [10.26, 11.59, 10.61], [6.82, 6.69, 13.64], [6.93, 1.44, 13.67]]}}, "density": {"method": "The volume that VASP's r²SCAN+rVV10 gave after the learned potential's quench.", "known_error": "It was about 4% under the measured density in 32 chalcogenide glasses and films.", "g_per_cm3": 4.22}, "thermal_conductivity": {"method": "Calculated by the harmonic theory of Allen and Feldman, in r²SCAN+rVV10 without spin, by our plane-wave PAW DFT code. That relaxed the cell's atoms again at its volume, to 0.003 eV/Å, and found its force constants by perturbation theory, at 300 eV and Γ. They were interpolated to 4×4×4 wavevectors, with the long-ranged forces of the Born charges. A mode's diffusivity sums its couplings to the others by the heat flux, and we gave that sum's delta function a Gaussian's standard deviation of 0.42 meV, which is four spacings of the lower half of the modes. The modes have Bose–Einstein statistics, and the structure is frozen at every temperature. Anharmonicity, the long free paths of sound waves, any electrons' heat and a film's interfaces are left out.", "known_error": "It usually reads low, and it failed its check on changes. For about 35 chalcogenide glasses and films at room temperature, it gave a median of about 0.75 of the measured value, and 0.6 to 1.15 for eight in ten. Most bulk selenides read about 0.7, as did Ge₂Sb₂Te₅, the best-measured film, while one laboratory's films and two Te-rich glasses mostly read high. It followed the changes among bulk Ge–Ga–Se glasses, but among like tellurides it did worse than assuming none. Other temperatures are unchecked, and many such glasses soften or crystallise below 600 K.", "cautions": ["Some of these results are doubtful; see the notes after them."], "at_300_k_w_per_m_k": 0.123, "along_x_y_and_z_at_300_k_w_per_m_k": [0.123, 0.113, 0.131], "by_temperature_w_per_m_k": {"100 K": 0.114, "150 K": 0.119, "200 K": 0.121, "250 K": 0.122, "300 K": 0.123, "400 K": 0.123, "500 K": 0.124, "600 K": 0.124}, "notes_on_the_results": {"cautions": ["In this cell, some interpolated modes away from Γ are imaginary, and are left out."]}}, "dielectric_response": {"method": "Perturbation theory in r²SCAN+rVV10 by our DFT code, on one shifted k-point, with the ions' part from the harmonic modes at Γ. One soft mode can dominate that part in a cell.", "known_error": "These weren't checked against measurements, and defect levels in a quenched cell's gap can inflate them. In 99 chalcogenide cells the electronic constant was a median 6% above that of a method in VASP, and the static one 9%. In this cell, the program warned that the k-points may be too few for this response.", "electronic_dielectric_constant": 11.3, "static_dielectric_constant": 21.9, "mean_born_charges_e": {"Ge": 2.91, "P": 1.79, "S": -1.58, "Te": 0.22}}, "notes_on_the_results": {"caution": ["Some or all of this glass's cells have partly unmixed, into domains about as wide as a cell. So the values can depend on the cell's size, and needn't be a uniform glass's. "]}, "run_times": ["r²SCAN+rVV10 relaxation, perturbation theory with a field and Allen–Feldman sums in our DFT code (103 atoms): 992 s on 16 vCPUs (AMD EPYC)."]}